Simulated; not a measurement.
{"formula": "La2NiGe2", "space_group": "C2/m", "property": "Bader charges", "method": {"name": "r²SCAN, with Bader's analysis of the density", "program": "our DFT code", "known_error": "In our tests on over 100 crystals, our DFT code's and VASP's mean charges of an element differed by 0.01 e in the median, and by about 0.3 e at most, in perchlorates, where our DFT code's match a calculation with all the electrons."}, "notes": ["Sites are numbered by element in the order of the structure's list, and are given only where an element's atoms differ by 0.05 e or more.", "A Bader charge is not an oxidation state: in a salt it's usually smaller, and in an alloy it also counts how the atoms share the space.", "Our own script averages the atoms' charges, and gives any maximum of the density on a bond between two like atoms of a non-metal or metalloid to those atoms.", "Electrons between the atoms, as in an electride, count as an atom's unless the density has a maximum there."], "caution": "The crystal's structure or ground state is in some doubt; see the notes after the results.", "values": {"mean_charges_e": {"La": 1.33, "Ni": -0.6, "Ge": -1.03}, "charges_of_unlike_sites_e": {"La1": 1.37, "La2": 1.28, "Ge1": -0.79, "Ge2": -1.27}, "mean_basin_volumes_Å3": {"La": 24.1, "Ni": 17.0, "Ge": 24.8}}, "structure": {"cell": {"a": 11.44, "b": 4.278, "c": 10.601, "beta": 117.74}, "sites": [["La", "4i", -0.0071, 0, 0.1578], ["La", "4i", 0.192, 0, 0.6095], ["Ni", "4i", 0.288, 0, 0.1583], ["Ge", "4i", 0.3159, 0, 0.9357], ["Ge", "4i", 0.4959, 0, 0.6231]], "relaxed_in": "r²SCAN", "starting_structure": "a guess, made by putting other elements into a structure that a learned potential had relaxed, and scaling its cell"}, "ground_state": {"method": "r²SCAN", "program": "our DFT code", "energy_above_hull_meV_per_atom": 54, "magnetic_order": "ferromagnetic", "kind_of_order_is_decided_in_this_method": false}, "notes_on_the_results": {"notes": ["The remaining notes are on the crystal's structure and ground state.", "Another structure of this formula, one from Alexandria in space group C2/m too but with its atoms arranged differently, lies 30 meV per atom below the crystal.", "The magnetic order is undecided, since the lowest states are too close to rank with confidence. DFT often gives a metal weak moments that the real one lacks, so this one's may not be real."]}, "run_times": {"this_property": ["Our DFT code, r²SCAN single point with Bader charges (10 atoms, 432 k-points, spin-polarised): 82 s on 16 vCPUs (AMD EPYC)."]}}